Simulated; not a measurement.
{"formula": "GaSe2", "space_group": "P1", "property": "band gap", "method": {"name": "HSE06, without phonons or spin–orbit coupling, but for the values that name the coupling", "program": "dft", "known_error": "In our tests on 150 semiconductors to which it gave 1 to 4 eV, HSE06 missed the measured gap by 0.3 eV on average, and was up to about 1 eV too narrow in ionic ones."}, "notes": ["HSE06's band edges were sought on its k-mesh, at points where the ground state's bands lie at or near their edges, and where its own levels pointed to a narrower gap. So a place that symmetry doesn't fix is usually taken from those bands, and is only rough.", "Coordinates of k are in the reciprocal axes of the conventional cell."], "values": {"band_gap_eV": 2.03, "gap_type": "indirect", "valence_top_at": "near k = (0.04, −0.41, 0.08)", "conduction_bottom_at": "zone-boundary point k = (0.5, 0.5, 0.5)", "least_direct_gap_eV": 2.15, "least_direct_gap_at": "zone-boundary point k = (0, 0.5, 0)", "band_gap_with_spin_orbit_eV": 2.01}, "structure": {"cell": {"a": 3.733, "b": 5.963, "c": 7.395, "alpha": 74.61, "beta": 85.12, "gamma": 73.46}, "sites": [["Ga", "1a", 0, 0, 0], ["Ga", "1a", 0.4042, 0.018, 0.3603], ["Se", "1a", 0.03, 0.7507, 0.335], ["Se", "1a", 0.2912, 0.2963, 0.054], ["Se", "1a", 0.3507, 0.1966, 0.6148], ["Se", "1a", 0.6562, 0.8239, 0.8303]], "relaxed_in": "r²SCAN+rVV10", "starting_structure": "a calculated one from the Alexandria database"}, "ground_state": {"method": "r²SCAN+rVV10", "program": "dft", "energy_above_hull_meV_per_atom": 118, "band_gap_eV": 1.42, "magnetic_order": "none"}, "notes_on_the_results": {"notes": ["The gap with spin–orbit coupling is HSE06's, less the 0.02 eV that the coupling takes from the gap in r²SCAN on this structure."]}, "run_times": {"this_property": ["HSE06 single point with band energies (6 atoms, 112 k-points, bands at 6 k-points): 36 s on 16 vCPUs (AMD EPYC).", "r²SCAN single point, 2 runs (6 atoms): 9 s (72 k-points) and 30 s (300 k-points) on 4 vCPUs (AMD EPYC).", "r²SCAN single point with band energies (6 atoms, 72 k-points, bands at 250 k-points): 11 s on 16 vCPUs (AMD EPYC).", "r²SCAN single point with band energies, 2 runs (6 atoms, 72 k-points): 12 s (bands at 30 k-points) and 15 s (bands at 52 k-points) on 4 vCPUs (AMD EPYC).", "r²SCAN+SOC single point with band energies (6 atoms, 72 k-points, with a search for the band edges over many further k-points): 28 s on 16 vCPUs (AMD EPYC).", "Together these used 24 vCPU-minutes.", "Of these, the runs added for a study of the band edges with spin–orbit coupling (methods run: r²SCAN, r²SCAN+SOC) used 15 vCPU-minutes.", "A calculation may also rest on runs that weren't added for it."]}}